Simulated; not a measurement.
{"material": "amorphous SiO₂/largely crystalline HfO₂ with an oxide layer of Ge, at 10.9×10¹⁴ cations/cm²", "family": "thinner and thicker dipole layers between amorphous silica and largely crystalline hafnia", "design": {"dopant": "Ge", "codopant": null, "share": 50, "cations": 12}, "added_cations_1e14_per_cm2": {"Ge": 10.88}, "method": "Learned potentials made this structure. NEP89 quenched the two films, and PET-MAD relaxed them, and then, with every mass set to 25 u, melted the middle of the stack at 5000 K, held it at 3200 K for 4.5 ps, cooled it to 1400 K in 9 ps and then to 100 K, and relaxed it. r²SCAN at 500 eV (PAW, Γ point, dipole correction) then relaxed it for up to 12 steps, towards 0.12 eV/Å. Atoms tagged 0 stayed where the potentials put them, and those tagged 2 moved as one body. The undoped stacks' and crystalline oxides' values were calculated beforehand in the DFT code, with the same PAW files. A threshold shift is the vacuum step of a blank, which is the same stack with a layer of HfO₂, less this stack's. The blank's layer has as many cations as this one. What HSE06 adds to the blank is taken from a blank with eight. No cell was tested for whether bonds still join the silica to the hafnia.", "check_against_measurements": "At this dose the method failed its check. With La, Al and Y, mean shifts from the blank were 0.37 V off, where predicting no shift gives 0.29, though the three came out in the measured order. From the stack with no layer, which wasn't the check's zero, they were 0.20 V off. The measured values were interpolated or scaled from other doses, and the other elements and quantities are unchecked at this one. No measured shift was compared for Ge.", "limits": "There is no silicon channel, gate metal or fixed charge, and the layer was put at the interface by hand. The potentials have no explicit long-range electrostatics. PET-MAD's energies favour large dipoles more than r²SCAN's do, so it probably exaggerates differences between layers. The slab's free faces can set its gap. The melt's height is fixed by an assumed volume for each oxide, which the added thickness mostly repeats.", "note": "This is one small glass. Its step scatters from glass to glass by 0.6 to 1.2 V, depending on the layer, so only the mean of many is a prediction. A state's shares are as the DFT code divides it among the atoms, and another division would give other shares.", "zero_of_the_shifts": "The blank only adds HfO₂ to HfO₂, which should shift nothing, yet its vacuum step lies 0.41 ± 0.05 V from that of the stack with no layer, for an unknown cause. So the zero of these shifts is unsure by about that much, and those from the blank were mostly more negative than the measured ones. This layer's mean shift is negative from the blank and positive from the stack with no layer, so the calculation doesn't show which way it moves a threshold.", "threshold_shift_of_all_cells_V": {"mean": -0.323, "standard_error": 0.074, "cells": 127, "mean_from_the_stack_with_no_layer": 0.088}, "r2SCAN": {"vacuum_step_hafnia_less_silica_eV": -1.137, "slab_gap_eV": 3.654, "highest_filled_state_shares": {"O": 0.95, "Si": 0.0, "Hf": 0.03, "Ge": 0.01}, "lowest_empty_state_shares": {"O": 0.62, "Si": 0.03, "Hf": 0.06, "Ge": 0.29}, "threshold_shift_V": -0.855, "largest_force_left_eV_per_angstrom": 0.068, "dopants": {"Ge": {"effective_coordination_number": 4.17, "oxygen_bond_angstrom": 1.766, "share_of_its_oxygens_on_Si": 0.26, "share_of_its_oxygens_on_Hf": 0.47}}, "Si_O_Si_bridges": 43, "oxygens_on_one_Si": 10, "O_O_bonds": 0}, "structure_from_the_learned_potentials": {"cell_angstrom": [10.5, 10.5, 31.0], "elements": "O O Si O Si Si Si O O O O Si O O O O O O O Si O Si O Si O Si Si O O Si O Si O O O O O Si O O Si O Si Si O O Si O O O O Si Si O O O Si O Si O O O O O O O O Si O Si Si O Hf O O Hf O Hf O O Hf O Hf O O O O O Hf Hf O O Hf O O O O Hf O O Hf O O O O O O O Hf Hf O O O O Hf O Hf O Hf Hf O O Hf Hf Hf O O Hf O O Hf O Hf O O O O Hf O Hf O O O O Ge Ge O O Ge Ge O O O O O Ge O Ge O O Ge O O Ge O Ge O O O O O O Ge O Ge O Ge O O O", "tags": "011100011011011010010101011011011011110001000101111110110001100010011101221111111222212112211211212112111122122121222221122211212222211122112121111111111111111111111111111111111111", "positions_angstrom": [[1.367, 3.552, 9.188], [0.95, 4.555, 11.524], [7.089, 4.565, 9.632], [3.879, 2.803, 12.945], [2.68, 0.043, 7.393], [1.785, 3.06, 7.691], [7.221, 2.867, 6.076], [4.798, 9.142, 13.488], [8.951, 8.726, 11.022], [1.906, 1.447, 7.624], [6.403, 9.355, 11.519], [3.108, 6.066, 14.495], [5.672, 4.278, 8.78], [0.749, 9.604, 12.066], [1.266, 8.089, 17.155], [3.459, 10.0, 8.739], [2.274, 0.751, 13.412], [0.466, 3.497, 6.766], [2.461, 7.602, 8.718], [8.593, 2.288, 10.958], [6.526, 1.433, 5.675], [1.187, 6.006, 12.2], [8.234, 2.994, 7.429], [7.734, 9.768, 10.689], [9.153, 5.465, 6.699], [3.464, 3.798, 16.365], [5.125, 2.9, 13.956], [6.089, 9.77, 6.909], [8.145, 0.762, 11.068], [4.825, 9.504, 11.876], [8.081, 5.749, 9.017], [0.089, 8.668, 10.952], [10.165, 2.36, 10.686], [5.876, 3.805, 6.289], [10.114, 1.029, 13.31], [0.764, 7.178, 11.139], [6.938, 5.059, 11.209], [1.046, 3.171, 10.694], [10.291, 7.312, 8.012], [7.688, 7.738, 7.487], [4.943, 3.433, 7.6], [7.36, 9.151, 19.161], [8.811, 6.591, 7.82], [9.366, 3.856, 6.546], [3.839, 0.305, 6.245], [3.933, 8.525, 10.903], [5.399, 0.698, 6.641], [2.188, 2.142, 11.169], [8.284, 3.034, 12.367], [2.756, 7.536, 14.983], [2.661, 5.952, 12.922], [9.818, 5.316, 14.375], [7.436, 4.397, 12.619], [5.242, 8.067, 8.699], [7.761, 3.104, 9.852], [8.222, 2.294, 15.173], [3.756, 8.474, 9.27], [8.5, 3.417, 5.157], [6.584, 8.789, 8.076], [4.235, 0.495, 11.67], [0.21, 6.269, 13.448], [1.533, 9.385, 7.096], [3.312, 3.668, 7.39], [7.314, 9.8, 9.125], [5.857, 1.467, 13.984], [0.505, 9.265, 9.489], [5.182, 1.82, 7.832], [0.852, 10.465, 13.414], [6.123, 4.059, 13.472], [3.148, 1.523, 12.289], [1.046, 8.33, 8.275], [2.666, 2.477, 16.967], [8.284, 9.655, 24.309], [4.786, 0.59, 25.836], [2.897, 3.772, 20.053], [2.868, 2.48, 21.713], [1.071, 9.203, 22.006], [5.652, 7.903, 18.305], [4.745, 9.222, 22.232], [8.372, 1.73, 22.371], [10.06, 2.478, 21.838], [10.031, 5.523, 24.027], [1.279, 4.404, 24.313], [3.034, 0.267, 24.024], [3.032, 5.514, 24.018], [8.388, 9.549, 22.229], [10.034, 0.272, 24.016], [8.7, 0.579, 18.032], [9.797, 8.115, 21.717], [6.533, 6.99, 25.409], [1.281, 0.589, 25.837], [9.204, 8.31, 17.173], [3.422, 0.377, 18.276], [1.279, 3.031, 25.787], [3.181, 10.012, 16.439], [7.868, 7.284, 21.278], [4.778, 3.032, 25.791], [6.67, 0.746, 18.748], [3.031, 2.988, 23.831], [5.357, 7.646, 20.372], [6.714, 2.48, 21.638], [8.28, 5.842, 25.843], [10.126, 9.035, 19.81], [1.337, 3.994, 22.094], [2.616, 6.701, 20.409], [1.203, 1.32, 22.094], [10.032, 8.245, 23.83], [6.532, 8.244, 23.826], [6.573, 5.769, 21.006], [10.033, 6.993, 25.415], [4.782, 5.841, 25.832], [3.88, 7.235, 17.904], [10.034, 2.996, 23.829], [6.294, 0.482, 20.797], [3.033, 6.987, 25.406], [3.032, 8.24, 23.822], [10.034, 1.739, 25.411], [6.534, 0.271, 24.019], [6.533, 1.737, 25.414], [1.021, 5.096, 20.331], [5.758, 4.053, 20.142], [8.284, 0.589, 25.837], [1.282, 9.654, 24.308], [3.033, 1.737, 25.415], [1.147, 0.002, 20.419], [4.754, 2.467, 22.052], [8.282, 8.284, 25.782], [3.792, 7.467, 21.847], [4.782, 8.282, 25.78], [8.284, 3.031, 25.784], [4.782, 4.399, 24.312], [6.533, 5.518, 24.021], [8.283, 4.406, 24.314], [2.902, 1.021, 20.229], [4.832, 1.931, 18.666], [7.671, 4.382, 21.97], [1.285, 8.283, 25.781], [4.784, 9.653, 24.308], [5.064, 9.802, 18.564], [6.618, 9.118, 21.395], [1.285, 5.842, 25.838], [0.369, 1.394, 15.72], [6.528, 2.992, 23.834], [0.151, 3.164, 17.994], [9.024, 9.421, 18.49], [2.384, 7.508, 18.739], [2.556, 4.858, 15.502], [0.827, 9.456, 14.68], [10.315, 6.88, 17.302], [6.266, 8.837, 14.405], [9.863, 3.868, 20.292], [7.524, 9.992, 14.595], [10.443, 3.812, 14.391], [10.164, 1.389, 20.067], [6.281, 0.81, 16.751], [9.836, 2.201, 14.571], [0.113, 6.379, 21.381], [6.226, 6.389, 15.193], [9.908, 5.982, 15.84], [6.924, 7.306, 13.862], [1.001, 1.902, 17.218], [8.093, 3.504, 17.801], [4.894, 5.892, 22.188], [7.813, 5.193, 17.775], [1.166, 6.175, 18.469], [7.008, 1.057, 15.242], [5.956, 7.996, 16.09], [2.52, 9.155, 19.381], [8.374, 5.251, 13.627], [4.158, 4.486, 17.668], [6.666, 6.11, 18.787], [4.637, 3.202, 15.454], [9.222, 2.681, 19.0], [9.248, 5.962, 18.396], [2.058, 8.902, 15.774], [4.697, 5.853, 14.64], [4.424, 3.583, 19.148], [7.676, 2.217, 19.795], [7.112, 5.305, 16.157], [1.304, 0.498, 18.187]]}, "structure_after_r2SCAN": {"cell_angstrom": [10.5, 10.5, 31.0], "elements": "O O Si O Si Si Si O O O O Si O O O O O O O Si O Si O Si O Si Si O O Si O Si O O O O O Si O O Si O Si Si O O Si O O O O Si Si O O O Si O Si O O O O O O O O Si O Si Si O Hf O O Hf O Hf O O Hf O Hf O O O O O Hf Hf O O Hf O O O O Hf O O Hf O O O O O O O Hf Hf O O O O Hf O Hf O Hf Hf O O Hf Hf Hf O O Hf O O Hf O Hf O O O O Hf O Hf O O O O Ge Ge O O Ge Ge O O O O O Ge O Ge O O Ge O O Ge O Ge O O O O O O Ge O Ge O Ge O O O", "tags": "011100011011011010010101011011011011110001000101111110110001100010011101221111111222212112211211212112111122122121222221122211212222211122112121111111111111111111111111111111111111", "positions_angstrom": [[1.367, 3.552, 9.188], [0.941, 4.626, 11.501], [7.037, 4.618, 9.651], [3.548, 2.873, 12.923], [2.68, 0.043, 7.393], [1.785, 3.06, 7.691], [7.221, 2.867, 6.076], [4.606, 9.224, 13.498], [8.841, 8.765, 11.003], [1.906, 1.447, 7.624], [6.29, 9.504, 11.541], [2.747, 6.308, 14.596], [5.672, 4.278, 8.78], [0.536, 9.751, 12.038], [0.672, 8.27, 17.189], [3.459, 10.0, 8.739], [2.022, 0.796, 13.467], [0.466, 3.497, 6.766], [2.461, 7.602, 8.718], [8.444, 2.37, 11.032], [6.526, 1.433, 5.675], [0.955, 6.071, 12.218], [8.234, 2.994, 7.429], [7.642, 9.83, 10.706], [9.153, 5.465, 6.699], [2.954, 3.99, 16.404], [4.72, 3.057, 13.999], [6.089, 9.77, 6.909], [8.095, 0.816, 11.071], [4.704, 9.573, 11.895], [8.081, 5.749, 9.017], [-0.025, 8.74, 10.94], [9.995, 2.578, 10.751], [5.876, 3.805, 6.289], [9.856, 1.194, 13.3], [0.619, 7.256, 11.154], [6.779, 5.131, 11.2], [0.947, 3.232, 10.69], [10.291, 7.312, 8.012], [7.688, 7.738, 7.487], [4.943, 3.433, 7.6], [6.699, 9.322, 19.224], [8.811, 6.591, 7.82], [9.366, 3.856, 6.546], [3.839, 0.305, 6.245], [3.9, 8.545, 10.899], [5.399, 0.698, 6.641], [1.952, 2.071, 11.157], [7.983, 3.08, 12.43], [2.424, 7.779, 15.107], [2.355, 6.179, 13.026], [9.441, 5.422, 14.39], [7.114, 4.452, 12.651], [5.242, 8.067, 8.699], [7.646, 3.144, 9.881], [7.852, 2.427, 15.265], [3.756, 8.474, 9.27], [8.5, 3.417, 5.157], [6.584, 8.789, 8.076], [4.028, 0.532, 11.708], [-0.174, 6.246, 13.342], [1.533, 9.385, 7.096], [3.312, 3.668, 7.39], [7.314, 9.8, 9.125], [5.476, 1.64, 14.108], [0.505, 9.265, 9.489], [5.182, 1.82, 7.832], [0.561, 10.586, 13.409], [5.74, 4.17, 13.433], [2.905, 1.527, 12.318], [1.046, 8.33, 8.275], [2.051, 2.758, 17.014], [7.476, 9.855, 24.384], [3.978, 0.79, 25.911], [2.171, 3.936, 20.084], [2.088, 2.69, 21.792], [0.306, 9.384, 22.123], [5.009, 8.047, 18.412], [3.946, 9.416, 22.31], [7.594, 1.89, 22.479], [9.258, 2.676, 21.916], [9.224, 5.723, 24.102], [0.472, 4.604, 24.388], [2.226, 0.467, 24.099], [2.224, 5.714, 24.093], [7.609, 9.737, 22.305], [9.226, 0.472, 24.091], [8.04, 0.761, 18.112], [9.021, 8.304, 21.806], [5.726, 7.19, 25.484], [0.474, 0.789, 25.912], [8.586, 8.459, 17.26], [2.757, 0.509, 18.465], [0.472, 3.231, 25.862], [2.551, 10.244, 16.587], [7.099, 7.463, 21.406], [3.971, 3.232, 25.866], [5.986, 0.909, 18.844], [2.224, 3.188, 23.906], [4.626, 7.816, 20.462], [5.939, 2.623, 21.733], [7.473, 6.043, 25.918], [9.428, 9.218, 19.905], [0.549, 4.214, 22.136], [1.866, 6.859, 20.493], [0.418, 1.531, 22.202], [9.225, 8.446, 23.905], [5.725, 8.444, 23.901], [5.826, 5.932, 21.149], [9.226, 7.193, 25.49], [3.975, 6.041, 25.907], [3.231, 7.406, 18.018], [9.226, 3.196, 23.904], [5.528, 0.641, 20.892], [2.226, 7.188, 25.48], [2.225, 8.44, 23.897], [9.227, 1.939, 25.486], [5.727, 0.471, 24.094], [5.726, 1.937, 25.489], [0.217, 5.271, 20.354], [5.045, 4.222, 20.259], [7.476, 0.789, 25.912], [0.475, 9.854, 24.383], [2.226, 1.937, 25.49], [0.426, 0.187, 20.552], [3.972, 2.674, 22.134], [7.475, 8.484, 25.857], [3.007, 7.662, 21.929], [3.974, 8.482, 25.855], [7.477, 3.231, 25.859], [3.975, 4.6, 24.387], [5.726, 5.719, 24.096], [7.476, 4.606, 24.389], [2.197, 1.168, 20.403], [4.128, 2.077, 18.8], [6.948, 4.552, 22.09], [0.478, 8.483, 25.856], [3.977, 9.854, 24.383], [4.419, 9.946, 18.633], [5.83, 9.29, 21.521], [0.477, 6.042, 25.913], [-0.08, 1.465, 15.778], [5.72, 3.192, 23.908], [-0.566, 3.274, 18.02], [8.358, 9.586, 18.559], [1.718, 7.675, 18.825], [2.127, 5.124, 15.566], [0.4, 9.559, 14.646], [9.719, 7.041, 17.32], [5.957, 9.0, 14.586], [9.103, 4.008, 20.308], [7.153, 10.189, 14.872], [10.055, 3.916, 14.5], [9.431, 1.535, 20.173], [5.674, 1.086, 16.846], [9.444, 2.294, 14.596], [-0.696, 6.569, 21.371], [5.826, 6.563, 15.297], [9.513, 6.229, 15.78], [6.691, 7.489, 14.085], [0.423, 2.093, 17.282], [7.366, 3.606, 17.917], [4.103, 6.085, 22.276], [7.169, 5.303, 17.918], [0.521, 6.346, 18.501], [6.572, 1.27, 15.42], [5.461, 8.149, 16.211], [1.833, 9.31, 19.52], [7.978, 5.324, 13.696], [3.664, 4.63, 17.726], [6.047, 6.265, 18.907], [4.112, 3.407, 15.448], [8.524, 2.746, 19.048], [8.658, 6.059, 18.379], [1.544, 9.07, 15.86], [4.334, 6.046, 14.657], [3.727, 3.747, 19.237], [6.966, 2.346, 19.911], [6.626, 5.424, 16.25], [0.67, 0.729, 18.324]]}, "run_times": ["melt and quench of 2 cells with the learned potential PET-MAD, 64 runs (180 atoms): 3,212 to 9,440 s each on 4 vCPUs (AMD EPYC, Intel Xeon).", "r²SCAN relaxation, 128 runs (180 atoms): 86 to 940 s each on 16 vCPUs (AMD EPYC, Intel Xeon).", "HSE06 single point, 4 runs (180 atoms): 495 to 1,134 s each on 16 vCPUs (AMD EPYC)."]}